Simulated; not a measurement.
{"formula": "Pb3SnI2Br6", "space_group": "C2/m", "property": "relaxed structure and formation energy", "method": {"name": "r²SCAN+rVV10", "program": "dft"}, "notes": ["A learned potential took the relaxation's first steps, and DFT finished it. No distortion of lower symmetry was looked for, except any that an order of spins or orbitals brings, so the crystal may be unstable against one.", "The values with spin–orbit coupling rest on a further run, with no atom moved. All the others leave it out. In our tests on four compounds of Pb, formation energies lay 0.12 eV per atom below measured enthalpies on average without the coupling, and 0.03 below with it.", "The hull is built from a list of measured and predicted phases of these elements, in the same method. Most of those were relaxed by a learned potential and then loosely by DFT, which in a few left the potential's cell as it was.", "Without spin–orbit coupling, which lowers free atoms of Tl, Pb, Bi and Po, the cohesive energy is too high.", "A label such as Pb1 counts that element's sites, in the structure's order.", "Our list of phases has no other structure of this formula, so none was compared.", "Without spin–orbit coupling, the gap in r²SCAN+rVV10 of a halide of Tl or Pb is typically about 10% too narrow.", "With spin–orbit coupling a gap in r²SCAN+rVV10 is usually too narrow, so it needn't be nearer the real one than the gap without."], "values": {"formation_energy_eV_per_atom": -0.862, "energy_above_hull_meV_per_atom": 62, "cohesive_energy_eV_per_atom": 2.91, "band_gap_eV": 2.25, "gap_is_direct": false, "least_direct_gap_eV": 2.35, "density_g_per_cm3": 5.37, "volume_Å3_per_atom": 37.97, "magnetic_order": "none", "formation_energy_with_spin_orbit_eV_per_atom": -0.791, "band_gap_with_spin_orbit_eV": 1.74, "least_direct_gap_with_spin_orbit_eV": 1.79, "dimensions_of_bonding": 3, "is_polar": false, "nearest_neighbours_Å": {"Sn–Br": 2.98, "Pb–Br": 3.03, "Pb–I": 3.18}, "neighbours": {"Pb1": "4 Br at 3.03 Å and 2 I at 3.18 Å [PbBr₄I₂ octahedron, angles 85 to 95°]", "Pb2": "4 Br at 3.04 Å and 2 I at 3.19 Å [PbBr₄I₂ octahedron, angles 85 to 95°]", "Sn": "6 Br (2 at 2.98 and 4 at 2.99 Å) [SnBr₆ octahedron, angles 87 to 93°]", "I": "3 Pb (1 at 3.18 and 2 at 3.19 Å)", "Br1": "1 Sn at 2.98 Å and 2 Pb at 3.04 Å", "Br2": "1 Sn at 2.99 Å and 2 Pb at 3.03 and 3.04 Å"}, "lowest_mixture_of_other_formulas": [{"formula": "PbBr2", "space_group": "Pnma", "share_of_atoms": 0.5, "formation_energy_eV_per_atom": -1.055, "structure_is_from": "the Materials Project"}, {"formula": "PbIBr", "space_group": "Pnma", "share_of_atoms": 0.25, "formation_energy_eV_per_atom": -0.896, "structure_is_from": "the Materials Project"}, {"formula": "SnIBr", "space_group": "Pnma", "share_of_atoms": 0.25, "formation_energy_eV_per_atom": -0.689, "structure_is_from": "the Materials Project"}], "energy_above_that_mixture_meV_per_atom": 62}, "structure": {"cell": {"a": 15.341, "b": 8.689, "c": 6.849, "beta": 93.51}, "sites": [["Pb", "2a", 0, 0, 0], ["Pb", "4f", 0.25, 0.25, 0.5], ["Sn", "2d", 0, 0.5, 0.5], ["I", "4i", 0.1798, 0, 0.7924], ["Br", "4i", 0.3315, 0, 0.2607], ["Br", "8j", 0.0779, 0.2574, 0.2539]], "relaxed_in": "r²SCAN+rVV10", "before_relaxation": {"source": "a calculated one from the Alexandria database", "space_group": "C2/m", "cell": {"a": 15.526, "b": 8.862, "c": 7.012, "beta": 93.6}, "sites": [["Pb", "2a", 0, 0, 0], ["Pb", "4f", 0.25, 0.25, 0.5], ["Sn", "2d", 0, 0.5, 0.5], ["I", "4i", 0.1796, 0, 0.7886], ["Br", "4i", 0.3307, 0, 0.269], ["Br", "8j", 0.0764, 0.2554, 0.2589]]}}, "notes_on_the_results": {"notes": ["Through its 2 I and 4 Br, Pb1 shares corners with 8 Pb (Pb–Br/I–Pb 127 to 128°) and 4 Sn. Through its 2 I and 4 Br, Pb2 shares edges with 2 Pb and 2 Sn, and corners with 4 Pb (Pb–Br/I–Pb 127 to 128°). Through its 6 Br, Sn shares edges with 4 Pb, and corners with 4 Pb.", "The formation energy is relative to fcc Pb, grey Sn, solid I₂ and solid Br₂.", "No moments survive from a start with parallel spins.", "The band gap is indirect, from the zone-boundary point k = (1, 0, 0) to Γ. The least direct gap lies at Γ. Here k is in the reciprocal axes of the conventional cell."], "on_the_method": {"known_error": "On compounds with a large volume per atom in our tests, it missed measured formation enthalpies by 0.06 eV per atom and volumes by 1.7% on average. Its competing phases and elements may have used any of our builds. Put on one zero, their energies agreed within 0.13 meV per atom in nine of ten, but about one magnetic run in fifty ended in another state."}}, "run_times": {"relaxation_and_ground_state": ["The learned potential PET-MAD, first guess at the structure, which DFT may not use (12 atoms): 9 s on 4 vCPUs (Intel Xeon).", "r²SCAN+rVV10 single point, 2 runs (12 atoms): 16 s (18 k-points) and 29 s (24 k-points, spin-polarised) on 4 vCPUs (Intel Xeon).", "r²SCAN+rVV10 relaxation, 2 runs (12 atoms): 13 s (90 k-points, 2 steps) and 15 s (24 k-points, 7 steps) on 16 vCPUs (Intel Xeon).", "r²SCAN+rVV10 single point with band energies (12 atoms, 24 k-points, bands at 65 k-points): 12 s on 16 vCPUs (Intel Xeon).", "r²SCAN+rVV10 single point with band energies (12 atoms, 24 k-points, bands at 10 k-points): 18 s on 4 vCPUs (Intel Xeon).", "r²SCAN+rVV10+SOC single point with band energies, 2 runs (12 atoms, 18 k-points): 24 s (bands at 10 k-points) and 29 s (with a search for the band edges over many further k-points) on 16 vCPUs (Intel Xeon).", "Together these used 30 vCPU-minutes."]}}